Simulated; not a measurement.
{"formula": "K6MnS4", "space_group": "P6_3mc", "property": "infrared spectrum", "method": {"name": "r²SCAN+rVV10, from the harmonic vibrations at Γ and the Born charges, with those charges from Berry phases, and with the electronic permittivity in HSE06", "program": "dft", "known_error": "In our tests of r²SCAN on 200 measured infrared and Raman lines of 41 crystals, half of the frequencies were within 1.6% and nine in ten within 7%, soft ones worst, but no intensity was compared with a measurement; none of those tests was on a magnet."}, "notes": ["In our tests HSE06's electronic permittivity was 5% below the measured one in MnO, and 7 to 25% below PBEsol+U's in four oxides.", "By symmetry, the optical modes are 11E2, seen in Raman spectra alone; 7A1 + 10E1, seen in both Raman and infrared spectra; and 3A2 + 8B1 + 3B2, seen in neither.", "Only a few kinds of bond are examined in naming a mode's motion, so it may also stretch others.", "The lines are at their harmonic, transverse frequencies. Stability away from Γ wasn't calculated. Intensities are areas, averaged over directions and for a mole of the formula as it's written. A relative one has the largest as 100, and is null where symmetry forbids the line. Brackets give the direction of the field that is absorbed. Only the main shares of the kinetic energy are given.", "The remaining notes are on the crystal's structure and ground state.", "Without a U, the gap in r²SCAN+rVV10 of a compound with moments on an open d shell can be several times too narrow.", "r²SCAN+rVV10 can choose the wrong magnetic order, or give one to a crystal that really has none."], "structure": {"cell": {"a": 9.815, "c": 7.583}, "sites": [["K", "6c", 0.1467, 0.8533, 0], ["K", "6c", 0.4717, 0.5283, 0.3199], ["Mn", "2b", "1/3", "2/3", 0.704], ["S", "2b", "1/3", "2/3", 0.0272], ["S", "6c", 0.196, 0.804, 0.6048]], "relaxed_in": "r²SCAN+rVV10", "starting_structure": "a measured one from the Crystallography Open Database"}, "values": {"infrared_active_lines": 17, "strongest_line_cm-1": 183, "its_intensity_km_per_mol": 566, "total_intensity_km_per_mol": 2045, "highest_polar_longitudinal_frequency_cm-1": 296, "lines": [{"frequency_cm-1": 67, "symmetry": "E2", "relative_intensity": null, "raman_active": true, "kinetic_energy": "K 76%, S 23%"}, {"frequency_cm-1": 75, "symmetry": "E1 (⊥ c)", "relative_intensity": 0, "raman_active": true, "kinetic_energy": "K 86%"}, {"frequency_cm-1": 85, "symmetry": "E2", "relative_intensity": null, "raman_active": true, "kinetic_energy": "K 90%"}, {"frequency_cm-1": 85, "symmetry": "B1", "relative_intensity": null, "raman_active": false, "kinetic_energy": "K 55%, Mn 24%, S 21%"}, {"frequency_cm-1": 89, "symmetry": "E2", "relative_intensity": null, "raman_active": true, "kinetic_energy": "K 41%, S 29%, Mn 29%"}, {"frequency_cm-1": 94, "symmetry": "E1 (⊥ c)", "relative_intensity": 2, "raman_active": true, "kinetic_energy": "K 83%"}, {"frequency_cm-1": 97, "symmetry": "B2", "relative_intensity": null, "raman_active": false, "kinetic_energy": "K 92%"}, {"frequency_cm-1": 97, "symmetry": "A2", "relative_intensity": null, "raman_active": false, "kinetic_energy": "K 53%, S 47%"}, {"frequency_cm-1": 98, "symmetry": "E2", "relative_intensity": null, "raman_active": true, "kinetic_energy": "K 95%"}, {"frequency_cm-1": 102, "symmetry": "A1 (∥ c)", "relative_intensity": 5, "raman_active": true, "kinetic_energy": "K 79%, Mn 16%"}, {"frequency_cm-1": 106, "symmetry": "B1", "relative_intensity": null, "raman_active": false, "kinetic_energy": "K 64%, Mn 21%"}, {"frequency_cm-1": 107, "symmetry": "A2", "relative_intensity": null, "raman_active": false, "kinetic_energy": "K 100%"}, {"frequency_cm-1": 109, "symmetry": "B2", "relative_intensity": null, "raman_active": false, "kinetic_energy": "K 53%, S 47%"}, {"frequency_cm-1": 111, "symmetry": "E2", "relative_intensity": null, "raman_active": true, "kinetic_energy": "K 90%"}, {"frequency_cm-1": 117, "symmetry": "A1 (∥ c)", "relative_intensity": 4, "raman_active": true, "kinetic_energy": "K 94%"}, {"frequency_cm-1": 120, "symmetry": "E1 (⊥ c)", "relative_intensity": 1, "raman_active": true, "kinetic_energy": "K 89%"}, {"frequency_cm-1": 125, "symmetry": "B1", "relative_intensity": null, "raman_active": false, "kinetic_energy": "K 89%"}, {"frequency_cm-1": 127, "symmetry": "A1 (∥ c)", "relative_intensity": 2, "raman_active": true, "kinetic_energy": "K 97%"}, {"frequency_cm-1": 128, "symmetry": "E2", "relative_intensity": null, "raman_active": true, "kinetic_energy": "K 71%, S 23%"}, {"frequency_cm-1": 129, "symmetry": "E1 (⊥ c)", "relative_intensity": 18, "raman_active": true, "kinetic_energy": "K 74%, S 16%"}, {"frequency_cm-1": 137, "symmetry": "E1 (⊥ c)", "relative_intensity": 6, "raman_active": true, "kinetic_energy": "K 85%"}, {"frequency_cm-1": 147, "symmetry": "A1 (∥ c)", "relative_intensity": 8, "raman_active": true, "kinetic_energy": "K 54%, Mn 28%, S 18%"}, {"frequency_cm-1": 151, "symmetry": "B1", "relative_intensity": null, "raman_active": false, "kinetic_energy": "K 92%"}, {"frequency_cm-1": 155, "symmetry": "E2", "relative_intensity": null, "raman_active": true, "kinetic_energy": "K 47%, S 45%"}, {"frequency_cm-1": 159, "symmetry": "E1 (⊥ c)", "relative_intensity": 20, "raman_active": true, "kinetic_energy": "S 68%, K 31%"}, {"frequency_cm-1": 161, "symmetry": "E1 (⊥ c)", "relative_intensity": 0, "raman_active": true, "kinetic_energy": "S 51%, K 30%, Mn 18%"}, {"frequency_cm-1": 161, "symmetry": "B1", "relative_intensity": null, "raman_active": false, "kinetic_energy": "K 88%"}, {"frequency_cm-1": 170, "symmetry": "E2", "relative_intensity": null, "raman_active": true, "kinetic_energy": "K 53%, S 40%"}, {"frequency_cm-1": 183, "symmetry": "E1 (⊥ c)", "relative_intensity": 100, "raman_active": true, "kinetic_energy": "S 76%, K 21%"}, {"frequency_cm-1": 184, "symmetry": "A2", "relative_intensity": null, "raman_active": false, "kinetic_energy": "S 53%, K 47%"}, {"frequency_cm-1": 186, "symmetry": "E2", "relative_intensity": null, "raman_active": true, "kinetic_energy": "S 71%, K 27%", "motion": "bends MnS₄ groups"}, {"frequency_cm-1": 187, "symmetry": "A1 (∥ c)", "relative_intensity": 67, "raman_active": true, "kinetic_energy": "S 73%, K 19%", "motion": "bends MnS₄ groups"}, {"frequency_cm-1": 190, "symmetry": "B2", "relative_intensity": null, "raman_active": false, "kinetic_energy": "K 54%, S 46%"}, {"frequency_cm-1": 195, "symmetry": "B1", "relative_intensity": null, "raman_active": false, "kinetic_energy": "S 82%", "motion": "bends MnS₄ groups"}, {"frequency_cm-1": 196, "symmetry": "E1 (⊥ c)", "relative_intensity": 10, "raman_active": true, "kinetic_energy": "S 58%, K 40%", "motion": "bends MnS₄ groups"}, {"frequency_cm-1": 205, "symmetry": "E2", "relative_intensity": null, "raman_active": true, "kinetic_energy": "S 84%", "motion": "bends MnS₄ groups"}, {"frequency_cm-1": 253, "symmetry": "E2", "relative_intensity": null, "raman_active": true, "kinetic_energy": "S 65%, Mn 33%", "motion": "stretches Mn–S antisymmetrically"}, {"frequency_cm-1": 255, "symmetry": "A1 (∥ c)", "relative_intensity": 36, "raman_active": true, "kinetic_energy": "S 72%, Mn 27%", "motion": "stretches Mn–S antisymmetrically"}, {"frequency_cm-1": 257, "symmetry": "B1", "relative_intensity": null, "raman_active": false, "kinetic_energy": "S 69%, Mn 30%", "motion": "stretches Mn–S antisymmetrically"}, {"frequency_cm-1": 264, "symmetry": "E1 (⊥ c)", "relative_intensity": 79, "raman_active": true, "kinetic_energy": "S 63%, Mn 33%", "motion": "stretches Mn–S antisymmetrically"}, {"frequency_cm-1": 266, "symmetry": "A1 (∥ c)", "relative_intensity": 3, "raman_active": true, "kinetic_energy": "S 98%", "motion": "stretches Mn–S"}, {"frequency_cm-1": 269, "symmetry": "B1", "relative_intensity": null, "raman_active": false, "kinetic_energy": "S 96%", "motion": "stretches Mn–S symmetrically"}]}, "ground_state": {"method": "r²SCAN+rVV10", "program": "dft", "energy_above_hull_meV_per_atom": 0, "magnetic_order": "antiferromagnetic"}, "notes_on_the_results": {"notes": ["The Born charges, as means over directions and each element's atoms, are 1.04 for K, 1.53 for Mn and −1.94 for S. A line's dipole needn't follow from the mean Born charges, since their principal values run from 0.73 to 1.32 for K and from −2.51 to −1.62 for S."]}, "run_times": {"this_property": ["r²SCAN+rVV10 finite-difference Γ-point phonons with their ground state (22 atoms, 36 k-points, spin-polarised): 6.0 min on 16 vCPUs (AMD EPYC).", "r²SCAN+rVV10 single point with Berry-phase polarisation, 17 runs (22 atoms, 36 k-points, spin-polarised): 13 to 42 s each on 16 vCPUs, summing to 6.6 min.", "HSE06 single point (22 atoms, 12 k-points, spin-polarised): 66 s on 16 vCPUs (AMD EPYC).", "HSE06 DFPT permittivity and Born charges with their ground state (22 atoms, 12 k-points, further k-points of its own for the field's response, spin-polarised): 5.1 min on 32 vCPUs (AMD EPYC).", "Together these used 6.4 vCPU-hours."]}}